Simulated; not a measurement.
{"material": "amorphous SiO₂/largely crystalline HfO₂ with an oxide layer of 50% Pa and 50% Ti, at 3.6×10¹⁴ cations/cm²", "family": "thinner and thicker dipole layers between amorphous silica and largely crystalline hafnia", "design": {"dopant": "Pa", "codopant": "Ti", "share": 50, "cations": 4}, "added_cations_1e14_per_cm2": {"Pa": 1.81, "Ti": 1.81}, "method": "Learned potentials made this structure. NEP89 quenched the two films, and PET-MAD relaxed them, and then, with every mass set to 25 u, melted the middle of the stack at 5000 K, held it at 3200 K for 4.5 ps, cooled it to 1400 K in 9 ps and then to 100 K, and relaxed it. r²SCAN at 500 eV (PAW, Γ point, dipole correction) then relaxed it for up to 12 steps, towards 0.12 eV/Å. Atoms tagged 0 stayed where the potentials put them, and those tagged 2 moved as one body. The undoped stacks' and crystalline oxides' values were calculated beforehand in the DFT code, with the same PAW files. A threshold shift is the vacuum step of a blank, which is the same stack with a layer of HfO₂, less this stack's. The blank's layer has as many cations as this one. What HSE06 adds to the blank is taken from a blank with eight. No cell was tested for whether bonds still join the silica to the hafnia.", "check_against_measurements": "At this dose the method failed its check. With La, Al and Y, mean shifts from the blank were 0.165 V off, where predicting no shift gives 0.166, though the three came out in the measured order. From the stack with no layer, which wasn't the check's zero, they were 0.05 V off. The measured values were interpolated or scaled from other doses, and the other elements and quantities are unchecked at this one. No measured shift was compared for Pa. Measured with Ti alone, in other stacks: about +0.25 V for 1 nm of its oxide (Maeng et al., Applied Physics Letters 96, 082905, 2010).", "limits": "There is no silicon channel, gate metal or fixed charge, and the layer was put at the interface by hand. The potentials have no explicit long-range electrostatics. PET-MAD's energies favour large dipoles more than r²SCAN's do, so it probably exaggerates differences between layers. The slab's free faces can set its gap. The melt's height is fixed by an assumed volume for each oxide, which the added thickness mostly repeats.", "note": "This is one small glass. Its step scatters from glass to glass by 0.6 to 1.2 V, depending on the layer, so only the mean of many is a prediction. A state's shares are as the DFT code divides it among the atoms, and another division would give other shares.", "zero_of_the_shifts": "The blank only adds HfO₂ to HfO₂, which should shift nothing, yet its vacuum step lies 0.21 ± 0.05 V from that of the stack with no layer, for an unknown cause. So the zero of these shifts is unsure by about that much, and those from the blank were mostly more negative than the measured ones. This layer's mean shift is negative from the blank and positive from the stack with no layer, so the calculation doesn't show which way it moves a threshold.", "threshold_shift_of_all_cells_V": {"mean": -0.113, "standard_error": 0.058, "cells": 128, "mean_from_the_stack_with_no_layer": 0.1}, "r2SCAN": {"vacuum_step_hafnia_less_silica_eV": 0.638, "slab_gap_eV": 2.858, "highest_filled_state_shares": {"O": 0.95, "Si": 0.0, "Hf": 0.05, "Pa": 0.0, "Ti": 0.0}, "lowest_empty_state_shares": {"O": 0.09, "Si": 0.0, "Hf": 0.01, "Pa": 0.88, "Ti": 0.02}, "threshold_shift_V": -1.561, "largest_force_left_eV_per_angstrom": 0.082, "dopants": {"Pa": {"effective_coordination_number": 4.97, "oxygen_bond_angstrom": 2.166, "share_of_its_oxygens_on_Si": 0.36, "share_of_its_oxygens_on_Hf": 0.73}, "Ti": {"effective_coordination_number": 4.24, "oxygen_bond_angstrom": 1.864, "share_of_its_oxygens_on_Si": 0.25, "share_of_its_oxygens_on_Hf": 0.88}}, "Si_O_Si_bridges": 41, "oxygens_on_one_Si": 13, "O_O_bonds": 0}, "structure_from_the_learned_potentials": {"cell_angstrom": [10.5, 10.5, 28.0], "elements": "O O Si Si Si O O O Si O O Si O O Si O Si O Si Si O O O O O Si O Si O O O O Si O Si Si O O Si O O O O Si O O O O O O Si O O Si O O O O O O Si O Si O Si Si O O O Si Si O O O O O O O Hf O O Hf O Hf O Hf Hf O Hf O Hf Hf O O Hf O O O Hf O O O O O O Hf O O Hf O O Hf O O Hf O Hf O Hf O Hf Hf Hf O Hf O Hf O O O Hf O O O O O O O O O Hf O O Hf O O O Pa O O Ti O O O O Pa Ti", "tags": "1110001110011001101110100001111000000010001001111010111100111110101110002211112111212211122112112221222112211121111121111221221112121211221111121111111111111", "positions_angstrom": [[6.618, 8.863, 9.994], [0.189, 1.175, 9.464], [0.483, 5.387, 10.904], [5.177, 0.056, 6.832], [10.236, 8.836, 7.217], [8.065, 0.122, 8.531], [0.253, 4.778, 14.585], [1.862, 9.772, 12.938], [6.01, 2.554, 11.074], [1.141, 4.42, 7.611], [4.697, 5.555, 5.651], [1.773, 2.744, 11.728], [0.862, 1.471, 12.084], [2.021, 5.082, 5.246], [1.091, 3.98, 6.045], [3.161, 8.038, 11.463], [2.869, 9.618, 11.699], [6.965, 6.523, 6.794], [9.648, 10.468, 9.656], [4.842, 4.888, 9.442], [0.908, 6.058, 9.463], [5.476, 10.496, 8.394], [7.955, 6.809, 9.213], [4.266, 1.364, 6.432], [8.49, 2.088, 6.802], [3.159, 6.142, 5.777], [2.283, 10.496, 5.461], [6.589, 10.358, 9.501], [0.975, 3.871, 10.919], [9.402, 5.198, 11.326], [5.447, 6.309, 9.926], [9.384, 10.019, 6.422], [2.674, 8.983, 5.975], [4.204, 9.258, 6.552], [2.622, 1.268, 6.445], [8.585, 3.684, 6.458], [8.774, 4.814, 7.638], [2.877, 6.382, 7.364], [1.842, 1.005, 9.575], [6.706, 0.15, 6.225], [2.934, 7.616, 5.093], [1.292, 8.655, 6.806], [1.026, 8.751, 15.76], [8.154, 0.487, 6.953], [1.854, 2.555, 5.866], [9.102, 10.446, 11.142], [3.23, 4.932, 9.385], [4.311, 10.309, 12.12], [5.019, 3.506, 10.256], [9.471, 7.399, 7.025], [4.825, 0.86, 13.298], [7.084, 4.106, 5.867], [4.01, 5.867, 12.539], [8.376, 4.07, 11.967], [6.445, 1.088, 10.483], [2.256, 10.105, 10.265], [10.009, 3.853, 5.612], [5.543, 4.683, 8.015], [4.224, 8.681, 15.334], [1.271, 6.219, 12.038], [6.683, 0.574, 15.634], [7.508, 4.89, 13.086], [2.716, 6.838, 12.461], [2.164, 1.002, 8.004], [6.745, 7.239, 10.269], [2.068, 5.464, 8.427], [2.318, 3.295, 13.154], [2.631, 2.12, 10.456], [5.332, 2.22, 12.504], [8.352, 6.4, 7.657], [6.032, 5.204, 6.541], [10.206, 9.215, 8.798], [9.41, 3.293, 21.263], [1.904, 10.154, 20.644], [2.877, 10.387, 16.931], [5.08, 5.51, 15.268], [5.472, 1.167, 16.503], [2.531, 6.956, 17.03], [3.347, 8.554, 21.092], [9.906, 7.225, 14.637], [7.605, 4.523, 19.184], [6.631, 7.718, 18.75], [9.989, 8.637, 22.907], [5.784, 3.678, 19.783], [1.935, 1.559, 22.569], [3.116, 1.517, 20.906], [3.793, 1.671, 17.43], [4.942, 5.527, 20.131], [8.764, 5.569, 14.51], [4.164, 3.336, 21.058], [8.722, 1.374, 21.058], [0.548, 0.019, 19.022], [0.102, 6.201, 17.068], [6.846, 4.71, 21.803], [5.982, 10.475, 20.022], [2.47, 7.419, 13.959], [9.801, 6.987, 21.021], [7.248, 7.7, 22.834], [5.972, 6.574, 21.882], [4.625, 1.446, 19.265], [9.915, 10.129, 20.767], [1.54, 3.509, 20.769], [2.016, 8.605, 22.722], [6.935, 1.947, 20.223], [7.369, 9.688, 16.184], [0.661, 6.88, 22.482], [1.758, 6.769, 20.784], [10.047, 1.709, 19.45], [3.886, 8.593, 17.36], [2.417, 4.973, 18.775], [1.927, 4.984, 22.792], [3.974, 5.29, 17.015], [0.235, 2.014, 14.772], [7.374, 3.425, 10.901], [9.732, 0.977, 12.932], [0.18, 8.601, 18.477], [8.755, 5.197, 21.023], [4.811, 3.684, 17.906], [1.019, 3.394, 18.708], [2.197, 2.847, 16.735], [1.207, 6.876, 18.714], [3.058, 5.13, 21.083], [0.547, 3.342, 22.463], [5.389, 9.428, 18.314], [8.417, 8.497, 21.429], [9.931, 1.377, 22.75], [2.604, 9.681, 14.816], [10.27, 5.088, 19.334], [10.006, 3.322, 17.299], [7.414, 10.29, 21.426], [1.246, 6.578, 15.374], [9.951, 5.168, 22.804], [7.371, 7.084, 14.711], [5.432, 8.345, 20.645], [7.474, 6.851, 20.405], [2.881, 8.245, 19.149], [3.977, 6.72, 22.144], [4.343, 10.478, 21.33], [3.596, 0.964, 14.346], [7.701, 9.272, 19.32], [8.846, 5.185, 17.751], [2.576, 4.961, 15.473], [5.082, 6.878, 17.611], [0.723, 10.227, 22.356], [9.432, 10.132, 14.392], [8.132, 7.086, 17.564], [7.91, 1.681, 15.657], [5.681, 6.626, 13.701], [2.105, 1.613, 19.009], [8.12, 4.629, 16.014], [1.593, 3.499, 14.861], [6.806, 7.178, 11.874], [6.171, 0.342, 14.082], [9.021, 2.806, 12.732], [10.1, 0.359, 17.114], [9.343, 8.861, 16.072], [9.611, 1.879, 16.215]]}, "structure_after_r2SCAN": {"cell_angstrom": [10.5, 10.5, 28.0], "elements": "O O Si Si Si O O O Si O O Si O O Si O Si O Si Si O O O O O Si O Si O O O O Si O Si Si O O Si O O O O Si O O O O O O Si O O Si O O O O O O Si O Si O Si Si O O O Si Si O O O O O O O Hf O O Hf O Hf O Hf Hf O Hf O Hf Hf O O Hf O O O Hf O O O O O O Hf O O Hf O O Hf O O Hf O Hf O Hf O Hf Hf Hf O Hf O Hf O O O Hf O O O O O O O O O Hf O O Hf O O O Pa O O Ti O O O O Pa Ti", "tags": "1110001110011001101110100001111000000010001001111010111100111110101110002211112111212211122112112221222112211121111121111221221112121211221111121111111111111", "positions_angstrom": [[6.674, 8.913, 9.99], [0.258, 1.117, 9.494], [0.744, 5.361, 10.982], [5.177, 0.056, 6.832], [10.236, 8.836, 7.217], [8.065, 0.122, 8.531], [0.82, 4.6, 14.42], [2.365, 9.751, 12.849], [6.237, 2.663, 11.008], [1.141, 4.42, 7.611], [4.697, 5.555, 5.651], [1.914, 2.613, 11.702], [0.947, 1.372, 12.039], [2.021, 5.082, 5.246], [1.091, 3.98, 6.045], [3.553, 8.015, 11.273], [3.241, 9.593, 11.533], [6.965, 6.523, 6.794], [9.683, 10.451, 9.702], [4.893, 4.967, 9.457], [0.955, 6.035, 9.498], [5.476, 10.496, 8.394], [8.025, 6.837, 9.195], [4.266, 1.364, 6.432], [8.49, 2.088, 6.802], [3.159, 6.142, 5.777], [2.283, 10.496, 5.461], [6.614, 10.4, 9.481], [1.11, 3.811, 10.981], [9.685, 5.293, 11.543], [5.514, 6.412, 9.839], [9.384, 10.019, 6.422], [2.674, 8.983, 5.975], [4.204, 9.258, 6.552], [2.622, 1.268, 6.445], [8.585, 3.684, 6.458], [8.774, 4.814, 7.638], [2.877, 6.382, 7.364], [1.91, 0.928, 9.575], [6.706, 0.15, 6.225], [2.934, 7.616, 5.093], [1.292, 8.655, 6.806], [1.581, 8.558, 15.582], [8.154, 0.487, 6.953], [1.854, 2.555, 5.866], [9.129, 10.455, 11.175], [3.274, 4.954, 9.372], [4.685, 10.36, 11.832], [5.177, 3.654, 10.343], [9.471, 7.399, 7.025], [5.27, 0.78, 13.1], [7.084, 4.106, 5.867], [4.493, 5.84, 12.386], [8.58, 4.075, 11.909], [6.571, 1.235, 10.313], [2.444, 10.026, 10.17], [10.009, 3.853, 5.612], [5.543, 4.683, 8.015], [4.904, 8.465, 15.058], [1.741, 6.148, 11.97], [7.281, 0.397, 15.248], [7.674, 4.856, 13.008], [3.205, 6.794, 12.285], [2.164, 1.002, 8.004], [6.827, 7.295, 10.233], [2.068, 5.464, 8.427], [2.716, 3.059, 13.022], [2.737, 2.048, 10.397], [5.716, 2.238, 12.474], [8.352, 6.4, 7.657], [6.032, 5.204, 6.541], [10.206, 9.215, 8.798], [10.184, 3.079, 21.005], [2.678, 9.94, 20.386], [3.554, 10.151, 16.734], [5.66, 5.242, 15.106], [6.175, 1.062, 16.186], [3.215, 6.802, 16.775], [4.121, 8.34, 20.834], [10.458, 6.991, 14.49], [8.324, 4.319, 18.89], [7.326, 7.486, 18.533], [10.763, 8.423, 22.649], [6.532, 3.448, 19.512], [2.709, 1.345, 22.311], [3.89, 1.303, 20.648], [4.495, 1.493, 17.186], [5.715, 5.325, 19.842], [9.279, 5.382, 14.228], [4.938, 3.122, 20.8], [9.496, 1.16, 20.8], [1.318, -0.192, 18.758], [0.799, 6.033, 16.886], [7.62, 4.496, 21.545], [6.756, 10.268, 19.762], [3.022, 7.379, 13.792], [10.575, 6.773, 20.764], [8.022, 7.486, 22.576], [6.746, 6.36, 21.624], [5.39, 1.225, 18.984], [10.689, 9.915, 20.509], [2.314, 3.295, 20.511], [2.79, 8.391, 22.464], [7.714, 1.728, 19.926], [7.95, 9.552, 15.873], [1.436, 6.666, 22.224], [2.532, 6.555, 20.526], [10.83, 1.509, 19.185], [4.624, 8.389, 17.128], [3.133, 4.79, 18.52], [2.702, 4.77, 22.534], [4.606, 5.094, 16.839], [0.723, 1.83, 14.654], [7.64, 3.48, 10.762], [9.842, 0.94, 13.019], [0.917, 8.407, 18.269], [9.529, 4.983, 20.766], [5.458, 3.459, 17.674], [1.726, 3.172, 18.485], [2.832, 2.642, 16.55], [1.936, 6.7, 18.498], [3.833, 4.916, 20.825], [1.321, 3.128, 22.205], [6.126, 9.219, 18.063], [9.192, 8.283, 21.171], [10.705, 1.163, 22.493], [3.169, 9.45, 14.665], [10.984, 4.863, 19.088], [10.681, 3.14, 17.078], [8.189, 10.076, 21.169], [1.834, 6.389, 15.178], [10.725, 4.954, 22.546], [7.944, 6.916, 14.57], [6.206, 8.131, 20.387], [8.247, 6.637, 20.145], [3.642, 8.03, 18.904], [4.751, 6.506, 21.886], [5.117, 10.264, 21.072], [4.147, 0.769, 14.248], [8.434, 9.047, 19.035], [9.563, 4.998, 17.486], [3.156, 4.778, 15.29], [5.785, 6.672, 17.356], [1.497, 10.013, 22.099], [9.998, 9.805, 14.153], [8.82, 6.904, 17.272], [8.584, 1.421, 15.034], [6.127, 6.583, 13.699], [2.874, 1.408, 18.765], [8.81, 4.396, 15.767], [2.125, 3.336, 14.754], [7.059, 7.183, 11.802], [6.687, 0.179, 13.714], [9.293, 2.897, 12.717], [10.654, 0.155, 16.892], [9.886, 8.617, 15.869], [10.152, 1.697, 16.071]]}, "run_times": ["melt and quench of 2 cells with the learned potential PET-MAD, 64 runs (157 atoms): 2,881 to 5,072 s each on 4 vCPUs (AMD EPYC, Intel Xeon).", "r²SCAN relaxation, 128 runs (157 atoms): 194 to 1,286 s each on 16 vCPUs (AMD EPYC, Intel Xeon).", "HSE06 single point, 4 runs (157 atoms): 409 to 692 s each on 16 vCPUs (AMD EPYC)."]}